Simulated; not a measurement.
{"formula": "Ag3BiSe3", "space_group": "R3c", "property": "relaxed structure and formation energy", "method": {"name": "r²SCAN+rVV10", "program": "dft", "known_error": "On compounds with a large volume per atom in our tests, it missed measured formation enthalpies by 0.06 eV per atom and volumes by 1.7% on average. Its competing phases and elements may have used any of our builds. Put on one zero, their energies agreed within 0.13 meV per atom in nine of ten, but about one magnetic run in fifty ended in another state."}, "notes": ["A learned potential took the relaxation's first steps, and DFT finished it. No distortion of lower symmetry was looked for, except any that an order of spins or orbitals brings, so the crystal may be unstable against one.", "The values with spin–orbit coupling rest on a further run, with no atom moved. All the others leave it out. In our tests on four compounds of Pb, formation energies lay 0.12 eV per atom below measured enthalpies on average without the coupling, and 0.03 below with it.", "The hull is built from a list of measured and predicted phases of these elements, in the same method. Most of those were relaxed by a learned potential and then loosely by DFT, which in a few left the potential's cell as it was.", "In our tests the cohesive energies of 22 transition metals missed by 0.4 eV per atom on average, and a compound carries its elements' errors in proportion.", "Without spin–orbit coupling, which lowers free atoms of Tl, Pb, Bi and Po, the cohesive energy is too high.", "The formation energy is relative to fcc Ag, rhombohedral Bi and trigonal Se.", "Our list of phases has no other structure of this formula, so none was compared.", "r²SCAN+rVV10 puts Cu's and Ag's filled d levels too high, so such a compound's gap is typically 0.6 to 1.1 eV too narrow, and can close.", "With spin–orbit coupling a gap in r²SCAN+rVV10 is usually too narrow, so it needn't be nearer the real one than the gap without."], "caution": "Some of these results are doubtful; see the notes after them.", "structure": {"cell": {"a": 11.774, "c": 8.393}, "sites": [["Ag", "18b", 0.029, 0.3995, 0], ["Bi", "6a", 0, 0, 0.1716], ["Se", "18b", 0.2065, 0.4448, 0.6548]], "relaxed_in": "r²SCAN+rVV10", "before_relaxation": {"source": "a calculated one, made by putting other elements into a structure from the Materials Project or the Crystallography Open Database and relaxing it with the learned potential PET-OMat", "space_group": "R3c", "cell": {"a": 11.996, "c": 8.675}, "sites": [["Ag", "18b", 0.0213, 0.3888, 0], ["Bi", "6a", 0, 0, 0.1625], ["Se", "18b", 0.2146, 0.4444, 0.6536]]}}, "values": {"formation_energy_eV_per_atom": -0.196, "energy_above_hull_meV_per_atom": 46, "cohesive_energy_eV_per_atom": 3.08, "band_gap_eV": 0.64, "gap_is_direct": false, "least_direct_gap_eV": 1.25, "density_g_per_cm3": 7.61, "volume_Å3_per_atom": 23.99, "magnetic_order": "none", "formation_energy_with_spin_orbit_eV_per_atom": -0.167, "band_gap_with_spin_orbit_eV": 0.31, "least_direct_gap_with_spin_orbit_eV": 0.77, "dimensions_of_bonding": 3, "is_polar": true, "nearest_neighbours_Å": {"Ag–Se": 2.58, "Bi–Se": 2.74}, "neighbours": {"Ag": "5 Se (3 at 2.58 to 2.79 and 2 at 3.27 to 3.45 Å) and 2 Ag at 3.03 Å [1 more Se at 3.92 Å]", "Bi": "6 Se (3 at 2.74 and 3 at 3.49 Å) [BiSe₃ trigonal pyramid]", "Se": "5 Ag (3 at 2.58 to 2.79 and 2 at 3.27 to 3.45 Å) and 2 Bi at 2.74 and 3.49 Å"}, "shortest_distances_of_other_pairs_Å": {"Ag–Bi": 3.65}, "lowest_mixture_of_other_formulas": [{"formula": "AgBiSe2", "space_group": "R-3m", "share_of_atoms": 0.571, "formation_energy_eV_per_atom": -0.33, "structure_is_from": "the Materials Project"}, {"formula": "Ag2Se", "space_group": "P2_12_12_1", "share_of_atoms": 0.429, "formation_energy_eV_per_atom": -0.125, "structure_is_from": "the Materials Project"}], "energy_above_that_mixture_meV_per_atom": 46}, "notes_on_the_results": {"notes": ["With a gap as narrow as this crystal's, r²SCAN+rVV10 can put the wrong valley lowest, as it does in Ge.", "Through its 5 Se, Ag shares faces with 2 Ag, edges with 2 Ag and 2 Bi, and corners with 10 Ag (Ag–Se–Ag 100 to 147°) and 6 Bi. Through its 6 Se, Bi shares faces with 2 Bi, edges with 6 Ag, and corners with 18 Ag.", "The relaxed crystal is itself among the listed phases, one built by analogy.", "No moments survive from a start with parallel spins.", "The band gap is indirect, from Γ to a point near k = (0.51, 0, 0.09). The least direct gap lies at a point near k = (0, 0, 0.33). Here k is in the reciprocal axes of the conventional cell."]}, "run_times": {"relaxation_and_ground_state": ["The learned potential PET-MAD, first guess at the structure, which DFT may not use (14 atoms): 13 s on 4 vCPUs (AMD EPYC).", "r²SCAN+rVV10 single point, 4 runs (14 atoms): from 8 s (54 k-points) to 40 s (5×5×5 k-mesh) on 4 vCPUs, summing to 1.7 min.", "r²SCAN+rVV10 relaxation, 2 runs (14 atoms): 23 s (3×3×3 k-mesh, 6 steps) and 26 s (4×4×4 k-mesh, 5 steps) on 4 vCPUs.", "r²SCAN+rVV10 single point with band energies, 3 runs (14 atoms, 80 k-points): from 18 s (bands at 15 k-points) to 40 s (bands at 61 k-points) on 4 vCPUs, summing to 94 s.", "r²SCAN+rVV10 single point with band energies (14 atoms, 80 k-points, bands at 29 k-points): 9 s on 16 vCPUs (AMD EPYC).", "r²SCAN+rVV10+SOC single point with band energies (14 atoms, 54 k-points, bands at 10 k-points): 3.8 min on 4 vCPUs (Intel Xeon Platinum 8259CL).", "r²SCAN+rVV10+SOC single point with band energies (14 atoms, 54 k-points, with a search for the band edges over many further k-points): 48 s on 16 vCPUs (AMD EPYC).", "Together these used 48 vCPU-minutes."]}}